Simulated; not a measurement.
{"formula": "HfNi2Si2", "space_group": "I4/mmm", "property": "orbital make-up of the electronic states", "method": {"name": "r²SCAN, with Löwdin's projections of the states", "program": "our DFT code", "known_error": "In our tests on 61 crystals, our DFT code and VASP agreed within 0.05 eV on a centre and 1 point on a share nine times in ten, but another choice of orbitals often changes a share by 10 to 60% of itself, and typically moves a centre by 0.1 eV, or by 0.3 for an early metal's d and 0.7 for a metal's p."}, "notes": ["Our DFT code projects the states on free atoms' orbitals, made orthogonal by Löwdin's method, and our own script averages over energy, so counts and shares are approximate.", "A shell's centre is the mean energy of the middle 80% of its filled states, over all its element's atoms, and its marks are the means around their 10% and 90% points. Its count includes its share of the bonds, so a formally empty shell has one too.", "Energies are from the Fermi level, and states are counted down to −12 eV, or −17 for Hf 5d and Si 3p. A shell may have gaps between its marks, so its centre is a mean and needn't be a level. Weight in a distant band can pull a mark far out, and the centre too.", "Densities of states are of both spins, and are converged to about 5%, except beside narrow peaks and in dips. Those at the Fermi level are averaged over about 0.1 eV, so beside a steep edge they take in its tail.", "The rest of the states lies in shells that aren't named, such as most elements' outer s, or in no orbital, as between the atoms. Most metals' empty p shells aren't projected on, so their neighbours' counts and shares take in part of that weight.", "These states are calculated without spin–orbit coupling, which would split Hf 5d."], "values": {"filled_shells": {"Hf 5d": {"electrons_per_atom": 3.2, "centre_eV": -3.02, "lower_mark_eV": -8.0, "upper_mark_eV": -0.4}, "Ni 3d": {"electrons_per_atom": 8.9, "centre_eV": -2.59, "lower_mark_eV": -4.4, "upper_mark_eV": -1.0}, "Si 3p": {"electrons_per_atom": 3.1, "centre_eV": -4.42, "lower_mark_eV": -7.7, "upper_mark_eV": -1.6}}, "states_at_the_fermi_level_per_eV_per_atom": 0.47, "mean_states_per_eV_per_atom_in_ranges_from_the_fermi_level": {"−1.5 to 0 eV": 0.59, "−0.3 to 0 eV": 0.61, "0 to 0.3 eV": 0.42, "0 to 1.5 eV": 0.27}, "shares_at_the_fermi_level_percent": {"Ni 3d": 48, "Hf 5d": 29, "Si 3p": 16, "the rest": 8}, "states_at_the_fermi_level_per_eV_per_atom_of_its_element": {"Hf 5d": 0.66, "Ni 3d": 0.55, "Si 3p": 0.19}}, "structure": {"cell": {"a": 3.727, "c": 9.607}, "sites": [["Hf", "2a", 0, 0, 0], ["Ni", "4d", 0, 0.5, 0.25], ["Si", "4e", 0, 0, 0.3802]], "relaxed_in": "r²SCAN", "starting_structure": "a calculated one from the Materials Project"}, "ground_state": {"method": "r²SCAN", "program": "our DFT code", "energy_above_hull_meV_per_atom": 0, "magnetic_order": "none"}, "notes_on_the_results": {"notes": ["Within 1.5 eV of the Fermi level the density of states, per eV and atom and averaged over about 0.1 eV, is highest (0.87) at −0.35 eV. Within 1.5 eV of the Fermi level it is lowest (0.13) at +1.40 eV."]}, "run_times": {"this_property": ["Our DFT code, r²SCAN single point with density of states (5 atoms, 10×10×10 k-mesh, 19×19×19 k-mesh for the density of states): 23 s on 4 vCPUs (AMD EPYC)."]}}